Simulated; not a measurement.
{"material": "β-Al₁.₅Ga₀.₅O₃/β-Ga₂O₃ on β-Al₀.₇₅Ga₁.₂₅O₃(001)", "family": "junctions of β-Ga₂O₃'s alloys", "design": {"substrate": "beta-Al0.75Ga1.25O3", "face": "001", "first": "beta-Al1.5Ga0.5O3", "second": "beta-Ga2O3"}, "junction": "β-Al₁.₅Ga₀.₅O₃/β-Ga₂O₃ on β-Al₀.₇₅Ga₁.₂₅O₃(001)", "structure": "β-gallia", "substrate": "β-Al₀.₇₅Ga₁.₂₅O₃", "face": "(001)", "method": {"program": "dft", "version": "0.2.0 for most permittivities and relaxations of superlattices", "settings": "PAW at 520 eV. Each layer is relaxed in r²SCAN as a strained bulk crystal. Its band edges are those of a dielectric-dependent hybrid, which is PBE0 with its share of exact exchange set once to the inverse of the layer's electronic permittivity in r²SCAN. r²SCAN adds the shifts from a finer k-mesh and from spin–orbit coupling. The potentials at the atoms of an r²SCAN superlattice line up the two layers, whose middles are held while the interfaces relax, and the barriers are the mean of its two interfaces'."}, "check_against_measurements": {"summary": "The barrier for electrons was compared with 10 measured junctions of β-(Al,Ga)₂O₃ on β-Ga₂O₃ (Bhuiyan et al., 2020, 2021 and 2023; Wakabayashi et al., 2018), each a valence offset from photoemission plus measured gaps, with up to 52% Al, which was rounded to eighths. Its mean error was 0.07 eV in a value and 0.12 eV in a change between two junctions, but nine of the ten come from one laboratory and are uncertain by 0.15 to 0.2 eV, and four are on (100), which isn't offered here since its calculated value depends by up to 0.2 eV on where the alloy's cell is cut. The barrier for holes, on which the type of alignment rests, failed its check, and the face's effect, alloys with In or more Al, other substrates and the gaps are unchecked.", "properties": {"barrier for electrons": {"bar": "met", "least_change_taken_as_resolved": "0.2 eV"}}, "failed": {"barrier for holes": "an error in a change of 0.133 eV, against a bar of 0.06 and 0.125 for predicting no change"}}, "warnings": "An alloy is one small ordered cell, the interfaces are undoped, and the atoms don't vibrate. Whether a layer could be grown, or would relax its strain, separate or take another structure, is untested.", "definitions": "The barrier for electrons is the second layer's conduction edge less the first's, and that for holes is the first's valence edge less the second's. Of the four methods, the last is the result, and the only one that the check against measurements speaks of. The substrate only sets the lattice in the plane. Strain is positive under tension, against a lattice that in an alloy is interpolated linearly between calculated ones.", "barriers_from_the_first_layer_into_the_second_eV": {"r²SCAN": {"electrons": -1.233, "holes": 0.123}, "HSE06": {"electrons": -1.159, "holes": 0.081}, "dielectric-dependent hybrid": {"electrons": -1.352, "holes": -0.27}, "that hybrid with spin–orbit coupling": {"electrons": -1.352, "holes": -0.269}}, "calculated_alignment": "straddling (type I)", "layers": [{"material": "β-Al₁.₅Ga₀.₅O₃", "is_an_ordered_model_of_an_alloy": true, "strains_along_the_cell_vectors_in_the_plane_percent": [1.4, 1.67], "principal_strains_in_the_plane_percent": [1.4, 1.67], "strain_along_the_growth_percent": -0.86, "mean_bonds_A": {"Al–O": 1.944, "Al–O in tetrahedra": 1.78, "Ga–O in tetrahedra": 1.847}, "electronic_permittivity_r2scan": 3.17, "share_of_exact_exchange": 0.315, "orbitals_of_the_edges_r2scan": {"valence": {"O 2p": 0.98, "Al 3p": 0.01}, "conduction": {"O 2s": 0.299, "O 2p": 0.083, "Al 3s": 0.267, "Al 3p": 0.015, "Ga 4s": 0.335}}, "gap_eV": {"r²SCAN": 4.273, "HSE06": 5.401, "dielectric-dependent hybrid": 6.831, "that hybrid with spin–orbit coupling": 6.831}, "structure_before_relaxing_A": {"symbols": ["O", "O", "O", "O", "O", "O", "O", "O", "O", "O", "O", "O", "Al", "Al", "Al", "Al", "Al", "Ga", "Al", "Ga"], "cell": [[12.086, 0.0, 0.0], [0.0, 2.991, 0.0], [-1.357466, 0.0, 5.448954]], "positions": [[1.844869, 0.0, 0.599385], [7.887869, 1.4955, 0.599385], [5.645787, 0.0, 1.400381], [11.688787, 1.4955, 1.400381], [9.401909, 0.0, 2.381193], [3.358909, 1.4955, 2.381193], [1.326625, 0.0, 3.067761], [7.369625, 1.4955, 3.067761], [5.082747, 0.0, 4.048573], [-0.960253, 1.4955, 4.048573], [8.883665, 0.0, 4.849569], [2.840665, 1.4955, 4.849569], [7.550516, 0.0, 1.710972], [1.507516, 1.4955, 1.710972], [3.178018, 0.0, 3.737983], [9.221018, 1.4955, 3.737983], [10.71998, 0.0, 1.117036], [4.67698, 1.4955, 1.117036], [0.008555, 0.0, 4.331919], [6.051555, 1.4955, 4.331919]]}, "structure_after_relaxing_A": {"symbols": ["O", "O", "O", "O", "O", "O", "O", "O", "O", "O", "O", "O", "Al", "Al", "Al", "Al", "Al", "Ga", "Al", "Ga"], "cell": [[12.086, 0.0, 0.0], [0.0, 2.991, 0.0], [-1.40108, 0.0, 5.451554]], "positions": [[1.719685, -0.0, 0.593636], [7.866625, 1.4955, 0.626376], [5.71832, -0.0, 1.434196], [11.655833, 1.4955, 1.407051], [9.413215, 0.0, 2.354946], [3.263299, 1.4955, 2.364561], [1.271705, -0.0, 3.096608], [7.421621, 1.4955, 3.086993], [4.9666, 0.0, 4.017358], [-0.970913, 1.4955, 4.044503], [8.965235, -0.0, 4.857918], [2.818295, 1.4955, 4.825178], [7.574463, 0.0, 1.736188], [1.429819, 1.4955, 1.710474], [3.110457, -0.0, 3.715366], [9.255101, 1.4955, 3.74108], [10.740918, -0.0, 1.126774], [4.684385, 1.4955, 1.13919], [-0.055998, 0.0, 4.32478], [6.000535, 1.4955, 4.312364]]}}, {"material": "β-Ga₂O₃", "is_an_ordered_model_of_an_alloy": false, "strains_along_the_cell_vectors_in_the_plane_percent": [-1.37, -1.58], "principal_strains_in_the_plane_percent": [-1.58, -1.37], "strain_along_the_growth_percent": 0.97, "mean_bonds_A": {"Ga–O": 1.984, "Ga–O in tetrahedra": 1.837}, "electronic_permittivity_r2scan": 3.76, "share_of_exact_exchange": 0.266, "orbitals_of_the_edges_r2scan": {"valence": {"O 2p": 0.986, "Ga 3d": 0.007}, "conduction": {"O 2s": 0.322, "O 2p": 0.009, "Ga 4s": 0.651, "Ga 4p": 0.017}}, "gap_eV": {"r²SCAN": 3.164, "HSE06": 4.322, "dielectric-dependent hybrid": 5.209, "that hybrid with spin–orbit coupling": 5.21}, "structure_before_relaxing_A": {"symbols": ["O", "O", "O", "O", "O", "O", "O", "O", "O", "O", "O", "O", "Ga", "Ga", "Ga", "Ga", "Ga", "Ga", "Ga", "Ga"], "cell": [[12.086, 0.0, 0.0], [0.0, 2.991, 0.0], [-1.399046, 0.0, 5.691607]], "positions": [[1.840295, 0.0, 0.626077], [7.883295, 1.4955, 0.626077], [5.635101, 0.0, 1.462743], [11.678101, 1.4955, 1.462743], [9.383739, 0.0, 2.487232], [3.340739, 1.4955, 2.487232], [1.303215, 0.0, 3.204375], [7.346215, 1.4955, 3.204375], [5.051853, 0.0, 4.228864], [-0.991147, 1.4955, 4.228864], [8.846659, 0.0, 5.06553], [2.803659, 1.4955, 5.06553], [7.53746, 0.0, 1.787165], [1.49446, 1.4955, 1.787165], [3.149494, 0.0, 3.904442], [9.192494, 1.4955, 3.904442], [10.711456, 0.0, 1.166779], [4.668456, 1.4955, 1.166779], [-0.024502, 0.0, 4.524828], [6.018498, 1.4955, 4.524828]]}, "structure_after_relaxing_A": {"symbols": ["O", "O", "O", "O", "O", "O", "O", "O", "O", "O", "O", "O", "Ga", "Ga", "Ga", "Ga", "Ga", "Ga", "Ga", "Ga"], "cell": [[12.086, 0.0, 0.0], [0.0, 2.991, 0.0], [-1.382081, 0.0, 5.695658]], "positions": [[1.874314, 0.0, 0.633023], [7.917314, 1.4955, 0.633023], [5.635265, 0.0, 1.439405], [11.678265, 1.4955, 1.439405], [9.398307, -0.0, 2.49823], [3.355307, 1.4955, 2.49823], [1.305612, 0.0, 3.197428], [7.348612, 1.4955, 3.197428], [5.068653, -0.0, 4.256253], [-0.974347, 1.4955, 4.256253], [8.829605, -0.0, 5.062635], [2.786605, 1.4955, 5.062635], [7.519943, -0.0, 1.80161], [1.476943, 1.4955, 1.80161], [3.183976, 0.0, 3.894048], [9.226976, 1.4955, 3.894048], [10.671708, 0.0, 1.14091], [4.628708, 1.4955, 1.14091], [0.03221, 0.0, 4.554748], [6.07521, 1.4955, 4.554748]]}}], "superlattice": {"thicknesses_A": {"β-Al₁.₅Ga₀.₅O₃": 13.6, "β-Ga₂O₃": 14.2}, "atoms_held": [1, 4, 7, 10, 13, 16, 19, 21, 23, 25, 26, 28, 31, 34, 37, 39, 41, 44, 46, 48, 51, 53, 54, 56, 58, 60, 63, 66, 69, 72, 75, 78, 80, 82, 85, 88, 91, 93, 95, 98], "structure_before_relaxing_A": {"symbols": ["O", "O", "O", "O", "O", "O", "O", "O", "O", "O", "O", "O", "O", "O", "O", "O", "O", "O", "O", "O", "O", "O", "O", "O", "O", "O", "O", "O", "O", "O", "Al", "Al", "Al", "Al", "Al", "Al", "Al", "Al", "Al", "Al", "Al", "Al", "Al", "Ga", "Ga", "Ga", "Al", "Al", "Ga", "Ga", "O", "O", "O", "O", "O", "O", "O", "O", "O", "O", "O", "O", "O", "O", "O", "O", "O", "O", "O", "O", "O", "O", "O", "O", "O", "O", "O", "O", "O", "O", "Ga", "Ga", "Ga", "Ga", "Ga", "Ga", "Ga", "Ga", "Ga", "Ga", "Ga", "Ga", "Ga", "Ga", "Ga", "Ga", "Ga", "Ga", "Ga", "Ga"], "cell": [[12.086, 0.0, 0.0], [0.0, 2.991, 0.0], [5.128098, 0.0, 27.86803]], "positions": [[1.719685, 0.0, 0.593636], [12.404605, 0.0, 6.04519], [11.003525, 0.0, 11.496744], [7.866625, 1.4955, 0.626376], [6.465545, 1.4955, 6.07793], [5.064465, 1.4955, 11.529484], [5.71832, 0.0, 1.434196], [4.31724, 0.0, 6.88575], [2.91616, 0.0, 12.337304], [11.655833, 1.4955, 1.407051], [10.254753, 1.4955, 6.858605], [8.853673, 1.4955, 12.310159], [9.413215, 0.0, 2.354946], [8.012135, 0.0, 7.8065], [6.611055, 0.0, 13.258054], [3.263299, 1.4955, 2.364561], [1.862219, 1.4955, 7.816115], [12.547139, 1.4955, 13.267669], [1.271705, 0.0, 3.096608], [11.956625, 0.0, 8.548162], [7.421621, 1.4955, 3.086993], [6.020541, 1.4955, 8.538547], [4.9666, 0.0, 4.017358], [3.56552, 0.0, 9.468912], [11.115087, 1.4955, 4.044503], [9.714007, 1.4955, 9.496057], [8.965235, 0.0, 4.857918], [7.564155, 0.0, 10.309472], [2.818295, 1.4955, 4.825178], [13.503215, 1.4955, 10.276732], [7.574463, 0.0, 1.736188], [6.173383, 0.0, 7.187742], [4.772303, 0.0, 12.639296], [1.429819, 1.4955, 1.710474], [12.114739, 1.4955, 7.162028], [10.713659, 1.4955, 12.613582], [3.110457, 0.0, 3.715366], [1.709377, 0.0, 9.16692], [9.255101, 1.4955, 3.74108], [7.854021, 1.4955, 9.192634], [10.740918, 0.0, 1.126774], [9.339838, 0.0, 6.578328], [7.938758, 0.0, 12.029882], [4.684385, 1.4955, 1.13919], [3.283305, 1.4955, 6.590744], [13.968225, 1.4955, 12.042298], [12.030002, 0.0, 4.32478], [10.628922, 0.0, 9.776334], [6.000535, 1.4955, 4.312364], [4.599455, 1.4955, 9.763918], [9.766574, 0.0, 17.109737], [8.384493, 0.0, 22.805395], [3.723574, 1.4955, 17.109737], [14.427493, 1.4955, 22.805395], [13.527525, 0.0, 17.916119], [12.145444, 0.0, 23.611777], [7.484525, 1.4955, 17.916119], [6.102444, 1.4955, 23.611777], [5.204567, 0.0, 18.974944], [15.908486, 0.0, 24.670602], [11.247567, 1.4955, 18.974944], [9.865486, 1.4955, 24.670602], [10.579953, 0.0, 13.978484], [9.197872, 0.0, 19.674142], [7.815791, 0.0, 25.3698], [4.536953, 1.4955, 13.978484], [15.240872, 1.4955, 19.674142], [13.858791, 1.4955, 25.3698], [14.342994, 0.0, 15.037309], [12.960913, 0.0, 20.732967], [11.578832, 0.0, 26.428625], [8.299994, 1.4955, 15.037309], [6.917913, 1.4955, 20.732967], [5.535832, 1.4955, 26.428625], [6.017946, 0.0, 15.843691], [4.635865, 0.0, 21.539349], [15.339784, 0.0, 27.235007], [12.060946, 1.4955, 15.843691], [10.678865, 1.4955, 21.539349], [9.296784, 1.4955, 27.235007], [15.412203, 0.0, 18.278324], [14.030122, 0.0, 23.973982], [9.369203, 1.4955, 18.278324], [7.987122, 1.4955, 23.973982], [12.458317, 0.0, 14.675104], [11.076236, 0.0, 20.370762], [9.694155, 0.0, 26.06642], [6.415317, 1.4955, 14.675104], [5.033236, 1.4955, 20.370762], [15.737155, 1.4955, 26.06642], [6.477968, 0.0, 17.617624], [5.095887, 0.0, 23.313282], [12.520968, 1.4955, 17.617624], [11.138887, 1.4955, 23.313282], [9.306551, 0.0, 15.335804], [7.92447, 0.0, 21.031462], [6.542389, 0.0, 26.72712], [3.263551, 1.4955, 15.335804], [13.96747, 1.4955, 21.031462], [12.585389, 1.4955, 26.72712]]}, "structure_after_relaxing_A": {"symbols": ["O", "O", "O", "O", "O", "O", "O", "O", "O", "O", "O", "O", "O", "O", "O", "O", "O", "O", "O", "O", "O", "O", "O", "O", "O", "O", "O", "O", "O", "O", "Al", "Al", "Al", "Al", "Al", "Al", "Al", "Al", "Al", "Al", "Al", "Al", "Al", "Ga", "Ga", "Ga", "Al", "Al", "Ga", "Ga", "O", "O", "O", "O", "O", "O", "O", "O", "O", "O", "O", "O", "O", "O", "O", "O", "O", "O", "O", "O", "O", "O", "O", "O", "O", "O", "O", "O", "O", "O", "Ga", "Ga", "Ga", "Ga", "Ga", "Ga", "Ga", "Ga", "Ga", "Ga", "Ga", "Ga", "Ga", "Ga", "Ga", "Ga", "Ga", "Ga", "Ga", "Ga"], "cell": [[12.086, 0.0, 0.0], [0.0, 2.991, 0.0], [5.128098, 0.0, 27.86803]], "positions": [[1.754087, -0.0, 0.633353], [12.404605, 0.0, 6.04519], [11.004751, 0.0, 11.493376], [7.86906, 1.4955, 0.623945], [6.465545, 1.4955, 6.07793], [5.044431, 1.4955, 11.530922], [5.712601, 0.0, 1.413602], [4.31724, 0.0, 6.88575], [2.899312, -0.0, 12.348406], [11.657756, 1.4955, 1.374871], [10.254753, 1.4955, 6.858605], [8.849186, 1.4955, 12.340547], [9.414876, 0.0, 2.355132], [8.012135, 0.0, 7.8065], [6.591791, 0.0, 13.23956], [3.269865, 1.4955, 2.375246], [1.862219, 1.4955, 7.816115], [12.56546, 1.4955, 13.261881], [1.270091, -0.0, 3.098772], [11.956625, 0.0, 8.548162], [7.418271, 1.4955, 3.081729], [6.020541, 1.4955, 8.538547], [4.970288, 0.0, 4.015641], [3.56552, 0.0, 9.468912], [11.117742, 1.4955, 4.03614], [9.714007, 1.4955, 9.496057], [8.965235, 0.0, 4.857918], [7.571677, -0.0, 10.315342], [2.818295, 1.4955, 4.825178], [13.503343, 1.4955, 10.272783], [7.572041, 0.0, 1.727291], [6.173383, 0.0, 7.187742], [4.744422, -0.0, 12.639962], [1.430795, 1.4955, 1.726307], [12.114739, 1.4955, 7.162028], [10.716868, 1.4955, 12.616173], [3.117782, 0.0, 3.716558], [1.709377, 0.0, 9.16692], [9.253473, 1.4955, 3.736958], [7.854021, 1.4955, 9.192634], [10.730302, 0.0, 1.11249], [9.339838, 0.0, 6.578328], [7.942895, -0.0, 12.041402], [4.674998, 1.4955, 1.127535], [3.283305, 1.4955, 6.590744], [13.972379, 1.4955, 12.036727], [12.030002, 0.0, 4.32478], [10.629006, 0.0, 9.775636], [6.000535, 1.4955, 4.312364], [4.598524, 1.4955, 9.763805], [9.775174, -0.0, 17.114715], [8.384493, 0.0, 22.805395], [3.722995, 1.4955, 17.10587], [14.427493, 1.4955, 22.805395], [13.527525, 0.0, 17.916119], [12.149481, 0.0, 23.612827], [7.484525, 1.4955, 17.916119], [6.10607, 1.4955, 23.597946], [5.204567, 0.0, 18.974944], [15.905025, -0.0, 24.670524], [11.247567, 1.4955, 18.974944], [9.8621, 1.4955, 24.665228], [10.562358, 0.0, 13.961806], [9.197872, 0.0, 19.674142], [7.819519, 0.0, 25.368047], [4.559073, 1.4955, 13.974969], [15.240872, 1.4955, 19.674142], [13.868024, 1.4955, 25.38495], [14.332217, -0.0, 15.042914], [12.960913, 0.0, 20.732967], [11.570894, 0.0, 26.403632], [8.297939, 1.4955, 15.069424], [6.917913, 1.4955, 20.732967], [5.540905, 1.4955, 26.374791], [6.023029, 0.0, 15.839596], [4.635865, 0.0, 21.539349], [15.399139, -0.0, 27.279056], [12.048552, 1.4955, 15.843629], [10.678865, 1.4955, 21.539349], [9.299079, 1.4955, 27.235707], [15.412203, 0.0, 18.278324], [14.038139, 0.0, 23.975218], [9.369203, 1.4955, 18.278324], [7.985314, 1.4955, 23.968828], [12.437348, -0.0, 14.674267], [11.076236, 0.0, 20.370762], [9.688976, 0.0, 26.056892], [6.42496, 1.4955, 14.675395], [5.033236, 1.4955, 20.370762], [15.737241, 1.4955, 26.083517], [6.478457, 0.0, 17.616578], [5.095887, 0.0, 23.313282], [12.520141, 1.4955, 17.618036], [11.138887, 1.4955, 23.313282], [9.315001, -0.0, 15.343767], [7.92447, 0.0, 21.031462], [6.529154, 0.0, 26.707311], [3.270223, 1.4955, 15.329304], [13.96747, 1.4955, 21.031462], [12.571154, 1.4955, 26.715083]]}}, "run_times": ["r²SCAN relaxation of a strained layer in the DFT code (20 atoms): 17 s on 16 vCPUs (AMD EPYC).", "r²SCAN bands and permittivity of a strained layer in the DFT code (20 atoms): 192 s on 16 vCPUs (AMD EPYC).", "r²SCAN, HSE06, dielectric-dependent hybrid and spin–orbit levels of a strained layer in the DFT code (20 atoms): 55 s on 16 vCPUs (AMD EPYC).", "r²SCAN relaxation of a strained layer in the DFT code (20 atoms): 34 s on 16 vCPUs (Intel Xeon).", "r²SCAN bands and permittivity of a strained layer in the DFT code (20 atoms): 67 s on 16 vCPUs (AMD EPYC).", "r²SCAN, HSE06, dielectric-dependent hybrid and spin–orbit levels of a strained layer in the DFT code (20 atoms): 63 s on 16 vCPUs (AMD EPYC).", "r²SCAN relaxation of the superlattice (100 atoms): 106 s on 16 vCPUs (Intel Xeon)."]}